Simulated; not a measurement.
{"property": "binding of a point defect to a dislocation", "host": "ZnS", "host_structure": "zinc-blende", "dislocation": "perfect screw dislocation", "burgers_vector": "1/2⟨110⟩, 3.81 Å long", "line": "⟨110⟩", "form": "shuffle set, in the middle of a six-membered ring (rings as seen along the line)", "defect": "Ag in place of Zn", "series": ["Substitutes for Zn, and its vacancy, at the perfect screw dislocation (shuffle set) in ZnS, by defect", "Ag in place of Zn at the dislocations of ZnS, by dislocation"], "definition": "The defect's energy in the perfect crystal less that at its best place found at the core, each over the same cell without it, so that a positive value means attraction. The defect is defined by the atoms added and removed, and may take any shape. The main value has the Fermi level at the middle of each method's own gap, and on each side the charge that HSE06 makes stable there, among those found. The cores' own bands keep their filling.", "cell": "A periodic cell of 576 atoms, 15.2 Å long along the line, has two straight dislocations of opposite sign. Each lies 19 Å from the nearest other, and the cell was strained to cancel its mean stress, except along the line. They were begun undissociated, and the cell is too small for widely split partials. One dislocation takes the defect.", "method": "Plane-wave PAW DFT in our DFT code, at 0 K, with no vibrations or spin–orbit coupling. Every run has a cutoff of 330 eV (the middle of its fade, and below the program's default for many elements) and Gaussian smearing of 0.01 eV. r²SCAN relaxed the structures, at its own lattice. The values in HSE06 and a dielectric-dependent r²SCAN hybrid (18.4% exact exchange, which is 1/ε∞ in r²SCAN) are single points on those. Each supercell's energy follows our DFT code's search for lower electronic states, magnetic ones included. The reference is a perfect supercell of 576 atoms with the same length along the line. Forces are under 0.02 eV/Å, at the k-point (¼, ¼, ¼). Charged cells have Kumagai and Oba's correction, with r²SCAN's static permittivity (a mean of 8.5), and the two cells are aligned by the potential at the atoms farthest from the cores. A charge counts only where our own test finds its carriers bound to the defect, and not spread through the cell or along a core. A carrier that only a hybrid's own relaxation would trap is missed.", "search": "At the core the learned potential PET-MAD made 58 relaxations, from unlike sites and from random leaps. At each charge of the main search another learned potential relaxed 38 starts. DFT relaxed 12 structures: the lowest of those and some sites picked for their strain or bonding, and at other charges its own lowest and some with a bond opened. The perfect crystal was searched likewise, with 8 in DFT.", "known_errors": "This kind of calculation missed its small check against measurements. In Si, r²SCAN binds neutral O 44% and neutral B 90% more strongly than measured, and neutral Au 53% more weakly, though measurements average over sites. A weaker check of sites, mostly against images of nitride alloys, passed with 9 of 10: in eight cases in GaN, AlN and diamond (four from one experiment) r²SCAN puts the solute on the observed side of the core, as its size alone would, and in GaN it picks the dislocation that gathers more Al, but not the one that gathers more Mg. Binding energies in other hosts, and the charge levels, are unchecked. In 15 repeats, a cell with 1.8 times the atoms changed r²SCAN's binding by 0.025 eV (3%) on average, and by up to 0.08 eV (20%) for a charged dopant in GaAs. In 5, a longer line changed it by 0.016 eV (1%) on average. In 29 random cases, two searches from different seeds, one twice as wide and neither with exchanges of atoms, gave main values within 0.05 eV in 25. For a vacancy and an interstitial in SiC they differed by 0.6 and 0.7 eV (19 and 66%). In 6 cases the energy at some charge differed by over 0.1 eV, so the other charges and the levels are less sure. On 67 bindings in 14 semiconductors, r²SCAN in VASP differed by 0.024 eV (2%) on average, and at most by 0.18 eV (43%), for Cu in InP. That leaves out five in which VASP ended in another spin state, and those in which it gave no value. In 58 tests of r²SCAN, PBEsol and RPBE on small cells, these settings gave forces within 0.5% of those at 600 eV with the default cores.", "charge": {"at_the_core": -1, "in_the_perfect_crystal": -1}, "binding_energy_eV": {"r²SCAN": 0.62, "HSE06": 0.59, "dielectric-dependent r²SCAN hybrid": 0.63}, "agreement": "All find attraction. They span 0.04 eV, or 7% of their mean size.", "by_charge": {"+3": {"r²SCAN at the core": "not calculated", "r²SCAN in the perfect crystal": "leaves holes in a band"}, "+2": {"r²SCAN at the core": "not calculated", "r²SCAN in the perfect crystal": "leaves holes in a band"}, "+1": {"r²SCAN at the core": "4 S at 2.46–2.49 Å, 1.8 μB, but not stable while the clean core is neutral, so the core itself may hold these carriers", "r²SCAN in the perfect crystal": "4 S at 2.47 Å, 2.0 μB"}, "0": {"r²SCAN at the core": "4 S at 2.49–2.58 Å, 1.0 μB", "r²SCAN in the perfect crystal": "4 S at 2.47–2.48 Å, 1.0 μB", "binding_eV": {"r²SCAN": 0.93, "HSE06": 0.98}}, "−1": {"r²SCAN at the core": "4 S at 2.55–2.62 Å, 0.0 μB", "r²SCAN in the perfect crystal": "4 S at 2.49–2.50 Å, 0.0 μB", "binding_eV": {"r²SCAN": 0.62, "HSE06": 0.59}}}, "charge_levels": {"about": "Transitions between the charges that count, in eV above the perfect crystal's valence edge, so with no shallow, hydrogen-like ones. HSE06 has only the charges that r²SCAN makes stable, or nearly so, in or near its gap, at the core or in the crystal. The core's are given only within the window in which the clean core stays neutral, as judged by the clean array's bands and by opening a bond to trap two carriers. Here it's narrowed by a deeper trap, which separate runs found by relaxing a guest's charged form without the guest.", "r²SCAN": {"crystal's_gap": 2.71, "in_the_perfect_crystal": {"0/−1": 0.4}, "window": [0.12, 2.52], "at_the_core": {"0/−1": 0.71}, "binding_eV_with_the_Fermi_level_at_the_window's_ends": [0.93, 0.62]}, "HSE06": {"crystal's_gap": 3.38, "in_the_perfect_crystal": {"0/−1": 0.59}, "window": [0.43, 3.19], "at_the_core": {"0/−1": 0.99}, "binding_eV_with_the_Fermi_level_at_the_window's_ends": [0.98, 0.59]}}, "by_place": {"about": "r²SCAN's binding at each unlike place that it relaxed, with the charge −1 there and in the perfect crystal.", "columns": ["x from the core's middle (Å)", "y", "the clean site's volume (% over the crystal's)", "nearest atoms", "binding (eV)"], "rows": [[1.3, -0.9, 0.8, "4 S at 2.55–2.62 Å", 0.62], [-1.8, -0.8, 0.5, "4 S at 2.51–2.71 Å", 0.49], [-2.9, 2.1, -2.5, "4 S at 2.48–2.57 Å", 0.23], [-4.0, -4.0, 0.9, "4 S at 2.46–2.53 Å", 0.14], [10.3, -7.1, 0.0, "4 S at 2.48–2.50 Å", 0.01, "between the dislocations"]]}, "structures_in_r²SCAN": {"about": "Of the main states. Atoms are given in Å from the guest, with z along the line, and at the core y normal to {111}. The crystal's nearest neighbours are 2.33 Å apart. A Löwdin charge depends on its basis, and suits only a comparison of the two places.", "clean_core": {"period_ang": 3.81, "in_7.62_ang_of_line": {"rings_of_3_4_5_or_7_atoms": {}, "atoms_without_their_four_usual_neighbours": {}}, "shortest_and_longest_bonds_ang": {"Zn–S": [2.28, 2.53]}, "least_and_greatest_bond_angle_deg": [91, 132]}, "at_the_core": {"ang_from_the_core's_middle": 1.6, "clean_site's_Voronoi_volume_percent_over_the_crystal's": 0.8, "clean_site's_neighbours": {"S": 4}, "electron's_potential_energy_at_the_clean_site_over_the_far_atoms'_eV": -0.13, "nearest_atoms": "4 S at 2.55–2.62 Å", "ang_off_its_site": 0.09, "host_atoms_that_moved_over_0.3_bonds": 0, "Lowdin_charge_e": 0.59, "moment_added_to_the_cell_muB": 0.0, "charge_correction_eV": 0.1, "atoms": ["Ag 0.00 0.00 0.00", "S 1.30 -0.86 2.02", "S 1.25 -0.94 -2.03", "S -2.20 -0.79 -1.14", "S -0.06 2.34 1.18", "Zn -3.21 0.04 0.71", "Zn -1.17 3.01 -0.68", "S -0.06 2.16 -2.77", "S -2.04 -0.72 2.80", "Zn 3.35 -0.09 -1.66", "Zn 1.25 -3.12 1.65", "Zn 2.11 3.03 0.87", "Zn -2.08 -3.06 -0.81", "Zn 0.09 -0.03 3.82", "Zn 0.05 -0.09 -3.82", "Zn 3.43 -0.08 2.19", "Zn 1.27 -3.20 -2.21", "S 3.25 2.23 -1.11", "S -3.37 2.33 -0.01", "S -0.95 -3.86 1.17"]}, "in_the_perfect_crystal": {"nearest_atoms": "4 S at 2.49–2.50 Å", "ang_off_its_site": 0.01, "host_atoms_that_moved_over_0.3_bonds": 0, "Lowdin_charge_e": 0.61, "moment_added_to_the_cell_muB": 0.0, "charge_correction_eV": 0.1, "atoms": ["Ag 0.00 0.00 0.00", "S 0.01 2.49 0.00", "S -2.35 -0.84 0.00", "S 1.19 -0.84 -2.03", "S 1.18 -0.84 2.03", "Zn 0.03 -0.02 -3.81", "Zn -1.09 3.13 -1.89", "Zn 0.03 -0.02 3.82", "Zn -3.31 -0.02 -1.89", "Zn -1.09 3.13 1.90", "Zn 2.20 3.12 0.00", "Zn -3.31 -0.02 1.90", "Zn -2.22 -3.12 0.00", "Zn 3.31 -0.02 -1.92", "Zn 3.31 -0.02 1.93", "Zn 1.12 -3.12 -1.92", "Zn 1.12 -3.12 1.93"]}}, "run_times": ["r²SCAN relaxation of the host alone in the dipole's cell, with a search for lower electronic states, in our DFT code (576 atoms): 40 s on one H100.", "a search of a defect's sites and shapes, with the learned potential PET-MAD, 2 runs (576 atoms): 231 to 280 s each on 16 vCPUs (AMD EPYC 9755).", "r²SCAN relaxation of the defect in the dipole's cell, with a search for lower electronic states, in our DFT code, 12 runs (576 atoms): 49 to 441 s each on one H100.", "relaxations with a learned potential, and not DFT, 8 runs (576 atoms): 4 to 7 s each on one shared H100.", "HSE06 single point of the defect in the dipole's cell, with a search for lower electronic states, in our DFT code, 3 runs (576 atoms): 101 to 694 s each on one H100.", "HSE06 single point of the host alone in the dipole's cell, with a search for lower electronic states, in our DFT code (576 atoms): 89 s on one H100.", "r²SCAN relaxation of carriers that the clean core traps, in the dipole's cell, with a search for lower electronic states, in our DFT code, 2 runs (576 atoms): 45 to 57 s each on one H100.", "dielectric-dependent r²SCAN hybrid single point of the defect in the dipole's cell, with a search for lower electronic states, in our DFT code (576 atoms): 132 s on one H100.", "dielectric-dependent r²SCAN hybrid single point of the host alone in the dipole's cell, with a search for lower electronic states, in our DFT code (576 atoms): 123 s on one H100.", "r²SCAN relaxation of the host alone in the perfect supercell, with a search for lower electronic states, in our DFT code (576 atoms): 36 s on one H100.", "r²SCAN relaxation of the defect in the perfect supercell, with a search for lower electronic states, in our DFT code, 8 runs (576 atoms): 49 to 384 s each on one H100.", "HSE06 single point of the defect in the perfect supercell, with a search for lower electronic states, in our DFT code, 3 runs (576 atoms): 98 to 203 s each on one H100.", "HSE06 single point of the host alone in the perfect supercell, with a search for lower electronic states, in our DFT code (576 atoms): 92 s on one H100.", "dielectric-dependent r²SCAN hybrid single point of the defect in the perfect supercell, with a search for lower electronic states, in our DFT code (576 atoms): 131 s on one H100.", "dielectric-dependent r²SCAN hybrid single point of the host alone in the perfect supercell, with a search for lower electronic states, in our DFT code (576 atoms): 130 s on one H100."]}